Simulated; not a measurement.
{"formula": "Mn3IrGe", "space_group": "P2_13", "property": "dilute substitutional solute", "of": {"solute": "Y"}, "method": {"name": "r²SCAN supercell, relaxed in a fixed cell and corrected for its strain", "program": "dft", "known_error": "In pure non-magnetic metals, plain r²SCAN missed 22 measured heats of solution by 0.13 eV on average and up to 0.5, 32 changes of volume by 0.6 Å³ and up to 3.8, with transition metals' the worst, and 18 bindings with a vacancy by 0.07 eV and up to 0.2, and all three heats at saturation were 0.3 to 0.7 eV too high; no compound was checked; no magnet was checked in this functional."}, "notes": ["One atom of Y took the place of one of Mn or Ge or Ir in a ferrimagnetic supercell of 60 atoms that repeats every 9.3 Å, and the atoms were relaxed in the fixed cell. Each of five unlike sites was calculated.", "The values leave out spin–orbit coupling.", "The remaining notes are on the crystal's structure and ground state.", "A non-collinear magnetic order, of which none was calculated, may be lower.", "r²SCAN can give a metal moments that are too large, or that the real one lacks, and can choose the wrong order.", "r²SCAN's large moments on Mn made several metals' volumes over 5% too large in our tests."], "caution": "Some of these results are doubtful; see the notes after them.", "structure": {"cell": {"a": 6.638}, "sites": [["Mn", "12b", 0.0472, 0.1314, 0.7937], ["Ir", "4a", 0.5642, 0.5642, 0.5642], ["Ge", "4a", 0.1891, 0.1891, 0.1891]], "relaxed_in": "r²SCAN", "starting_structure": "a calculated one from the Materials Project"}, "values": {"replaces": "Mn", "heat_of_solution_from_its_element_eV": -0.27, "chemical_potential_of_the_replaced_atom_for_that_heat_from_its_element_eV": -0.2, "heat_of_solution_at_saturation_eV": 1.91, "change_of_volume_Å3_per_solute_atom": 11.3, "solute_moment_μB": -0.1}, "ground_state": {"method": "r²SCAN", "program": "dft", "energy_above_hull_meV_per_atom": 0, "magnetic_order": "ferrimagnetic", "kind_of_order_is_decided_in_this_method": false}, "notes_on_the_results": {"notes": ["Its heat of solution on Mn is −0.27 eV, counted from hcp Y (space group P6_3/mmc, ferromagnetic in r²SCAN, unlike the real metal; the moments lower that metal by about 40 meV per Y atom), so dissolving it gives off heat. That is for the growth of the host that favours the solute most, with a chemical potential, counted from the element at 0 K, of −0.20 eV for Mn, in equilibrium with solid MnIrGe (structure by analogy). The heat would be −0.15 eV on Mn, −0.12 eV on Mn, 1.81 eV on Ge and 2.47 eV on Ir, in the growth that favours each. So those differences needn't be site preferences. The Y prefers the site of Mn to that of Ge by 2.12 eV where the host is grown poorest in Mn, and the site of Mn to that of Ge by 2.06 eV where it is poorest in Ge or Ir. At saturation the heat on Mn is 1.91 eV, with chemical potentials, counted from the elements at 0 K, of −2.16 eV for Y and −0.18 eV for Mn, in equilibrium with solid Mn₅Ge₃ from the Materials Project, solid Mn₃Ir (structure by analogy) and solid YIrGe₂ from the Materials Project. That heat depends on how stable solid Mn₃Ir really is, for which only a predicted structure was used. The higher the heat at saturation, the less dissolves.", "With the Y on Mn, relaxing moves the nearest atoms: 3 Ge by 0.11 Å outwards on average; 6 Mn by 0.06 to 0.44 Å outwards; 3 Ir by 0.06 Å outwards on average. The Y ends 0.30 Å off the site, and as nearest neighbours has 3 Ge at 2.79 to 2.92 Å, 7 Mn at 2.87 to 3.18 Å and 3 Ir at 2.89 to 2.93 Å. By the cell's stress and the host's bulk modulus, each atom of Y would swell the crystal by 11.3 Å³, or 77% of a mean atom's volume. For the fixed cell's strain, 0.04 eV has been taken off its energy there. For a large misfit, larger cells changed the heats by up to 0.2 eV in our three tests, and may change them by more. The Y has a moment of 0.10 μB, against the host's. It changes the crystal's net moment by −4.16 μB.", "On Mn the Y would change the volume by +11.9 Å³, has next to no moment, and has 3 Ir at 2.80 to 2.92 Å, 3 Ge at 2.81 to 2.91 Å and 7 Mn at 2.90 to 3.26 Å. On Mn it would change the volume by +12.7 Å³, has next to no moment, and has 3 Ir at 2.79 to 2.89 Å, 3 Ge at 2.82 to 2.90 Å and 6 Mn at 2.87 to 3.09 Å. On Ge it would change the volume by +19.2 Å³, has next to no moment, and has 3 Ir at 2.63 to 2.67 Å and 9 Mn at 2.75 to 2.99 Å. On Ir it would change the volume by +14.0 Å³, ends 1.13 Å off the site, has next to no moment, and has 7 Mn at 2.75 to 3.11 Å, 3 Ge at 2.95 to 3.07 Å and 2 Ir at 3.14 to 3.23 Å.", "No site between the atoms was calculated. Each cell was relaxed again after the Y had been pushed 0.3 Å off its place, so that no symmetry could hold it. That lowered the cell's energy by 0.31 eV for the lone Y on Ir, and the results above are for that form. A lower form may still have been missed. Zero-point motion and the entropy of vibrations are left out.", "The remaining notes are on the crystal's structure and ground state.", "The magnetic order is undecided, since the lowest states are too close to rank with confidence.", "In its magnetic order, a distortion strains the crystal by up to 1.6% and shifts atoms by up to 0.07 Å, which is averaged out in the structure that is given."]}, "run_times": {"this_property": ["Choice of a supercell: 2 s on 16 vCPUs (AMD EPYC).", "r²SCAN single point, 9 runs (spin-polarised): from 3.7 min (20 atoms, 504 k-points) to 23 min (60 atoms, 168 k-points) on 16 vCPUs, summing to 1.9 h.", "r²SCAN relaxation in a fixed cell, 16 runs (60 atoms, 3×3×3 k-mesh, spin-polarised): from 2.6 min (5 steps) to 13 min (7 steps) on 16 vCPUs, summing to 1.9 h.", "Together these used 61 vCPU-hours.", "Its runs, timed or not, include those on the perfect crystal, but not any shared ones behind its elements' energies and its competing phases."]}}